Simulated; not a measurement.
{"formula": "Co2B", "space_group": "I4/mcm", "property": "dilute substitutional solute", "of": {"solute": "Mg", "on_the_site_of": "Co"}, "method": {"name": "r²SCAN supercell, relaxed in a fixed cell and corrected for its strain", "program": "dft", "known_error": "In pure non-magnetic metals, plain r²SCAN missed 22 measured heats of solution by 0.13 eV on average and up to 0.5, 32 changes of volume by 0.6 Å³ and up to 3.8, with transition metals' the worst, and 18 bindings with a vacancy by 0.07 eV and up to 0.2, and all three heats at saturation were 0.3 to 0.7 eV too high; no compound was checked; no magnet was checked in this functional."}, "notes": ["One atom of Mg took the place of one of Co in a ferromagnetic supercell of 96 atoms that repeats every 9.8 Å, and the atoms were relaxed in the fixed cell.", "No site between the atoms was calculated. Each relaxation kept its starting symmetry, so a lower form with less would have been missed. Zero-point motion and the entropy of vibrations are left out.", "The remaining notes are on the crystal's structure and ground state.", "r²SCAN puts the magnetic metals Cr, Fe and Co too low in energy beside many of their compounds, so one that has been made can seem unstable, most of all where that element is among its competing phases.", "r²SCAN can give a metal moments that are too large, or that the real one lacks, and can choose the wrong order."], "structure": {"cell": {"a": 4.92, "c": 4.26}, "sites": [["Co", "8h", 0.1689, 0.6689, 0], ["B", "4a", 0, 0, 0.25]], "relaxed_in": "r²SCAN", "starting_structure": "a measured one from the Crystallography Open Database"}, "values": {"replaces": "Co", "heat_of_solution_from_its_element_eV": 0.85, "chemical_potential_of_the_replaced_atom_for_that_heat_from_its_element_eV": 0.0, "heat_of_solution_at_saturation_eV": 0.91, "change_of_volume_Å3_per_solute_atom": 4.2}, "ground_state": {"method": "r²SCAN", "program": "dft", "energy_above_hull_meV_per_atom": 9, "magnetic_order": "ferromagnetic"}, "notes_on_the_results": {"notes": ["Its heat of solution on Co is 0.85 eV, counted from hcp Mg (space group P6_3/mmc). That is for the growth of the host that favours the solute most, with a chemical potential, counted from the element at 0 K, of 0.00 eV for Co, in equilibrium with solid CoB from the Materials Project. At saturation the heat on Co is 0.91 eV, with chemical potentials, counted from the elements at 0 K, of −0.06 eV for Mg and 0.00 eV for Co, in equilibrium with solid MgCoB from our own calculations. The higher that is, the less dissolves there. The other elements' sites weren't calculated, and may be cheaper.", "Relaxing moves the nearest atoms: 4 B by 0.15 Å outwards on average; 3 Co by 0.05 Å outwards on average. By the cell's stress and the host's bulk modulus, each atom of Mg would swell the crystal by 4.2 Å³, or 49% of a mean atom's volume. For the fixed cell's strain, 0.01 eV has been taken off its energy there. The Mg has next to no moment. It changes the crystal's net moment by −3.07 μB."]}, "run_times": {"this_property": ["Choice of a supercell: 2 s on 16 vCPUs (Intel Xeon).", "r²SCAN single point, 3 runs (6 atoms, 3,200 k-points, spin-polarised): 36 to 52 s each on 16 vCPUs (AMD EPYC), summing to 2.3 min.", "r²SCAN single point (96 atoms, 200 k-points, spin-polarised): 7.9 min on 32 vCPUs (AMD EPYC).", "r²SCAN relaxation in a fixed cell, 2 runs (96 atoms, 16 k-points, spin-polarised): 2.2 min (4 steps) and 2.8 min (6 steps) on 16 vCPUs (AMD EPYC).", "Together these used 6.2 vCPU-hours.", "Its runs, timed or not, include those on the perfect crystal, but not any shared ones behind its elements' energies and its competing phases."]}}